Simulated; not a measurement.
{"formula": "AgMg2AlSe4", "space_group": "I-42m", "property": "point defect", "of": {"defect": "Se vacancy"}, "method": {"name": "r²SCAN+rVV10 supercell at one k-point, searched from several starting structures in PBEsol, corrected for its size, and set against HSE06's band edges", "program": "VASP 6.6.1, with our DFT code for the band edges and the permittivity, and pydefect 0.10.1 for the correction", "known_error": "Seven anion vacancies' levels were 0.6 eV from measured ones on average; formation energies were 0.5 eV off for Schottky and Frenkel pairs, nearly all in halides, and a like calculation of neutral oxygen vacancies was 0.8 eV off."}, "notes": ["Charges from +2 to −2 were calculated, in a supercell of 48 atoms whose images lie 11.0 Å apart. There, at one mean-value k-point, away from Γ, VASP relaxed 15 defect structures with PBEsol, and then, with r²SCAN+rVV10, the best at each charge that the defect held. A relaxation stops, often at its first step in the second functional, once it is predicted to gain under 4 meV more in the first or 8 meV in the second, and that gain is counted. One that runs out of steps may have up to 50 meV left. The size correction (after Kumagai and Oba) uses a static permittivity of 7.2 to 7.4 by axis.", "The remaining notes are on the crystal's structure and ground state.", "r²SCAN+rVV10 puts Cu's and Ag's filled d levels too high, so such a compound's gap is typically 0.6 to 1.1 eV too narrow, and can close."], "caution": "Some of these results are doubtful; see the notes after them.", "structure": {"cell": {"a": 5.972, "c": 11.287}, "sites": [["Ag", "2a", 0, 0, 0], ["Mg", "4d", 0, 0.5, 0.25], ["Al", "2b", 0, 0, 0.5], ["Se", "8i", 0.2305, 0.2305, 0.3775]], "relaxed_in": "r²SCAN+rVV10", "starting_structure": "a calculated one from the Alexandria database"}, "values": {"host_band_gap_eV": 2.91, "stable_charges": [2, 0, -1], "transition_levels": [{"charges": "+2/0", "above_valence_band_eV": 0.96, "below_conduction_band_eV": 1.94}, {"charges": "0/-1", "above_valence_band_eV": 2.79, "below_conduction_band_eV": 0.12}], "formation_energy_with_fermi_level_at_valence_band_top_eV": {"+2": 0.88, "0": 2.81, "-1": 5.6, "-2": 9.17}, "formation_energy_with_fermi_level_in_mid_gap_eV": 2.81, "growth_for_these_energies": {"favours_the_defect": "most", "chemical_potentials_from_elements_at_0_K_eV": {"Se": -0.58}, "in_equilibrium_with": ["the phases into which the crystal would decompose, in its place", "elemental Ag", "solid MgSe from the Materials Project", "solid AgAlSe₂ from the Materials Project", "solid MgAl₂Se₄ (structure by analogy)"]}, "opposite_growth": {"chemical_potentials_from_elements_at_0_K_eV": {"Se": -0.07}, "in_equilibrium_with": ["the phases into which the crystal would decompose, in its place", "solid MgSe from the Materials Project", "solid MgSe₂ from the Materials Project"], "adds_to_formation_energy_eV": 0.52}, "unpaired_electrons": {"+2": 0, "0": 0, "-1": 1}}, "ground_state": {"method": "r²SCAN+rVV10", "program": "our DFT code", "energy_above_hull_meV_per_atom": 10, "magnetic_order": "none"}, "notes_on_the_results": {"notes": ["Aligned by the mean electrostatic potential, HSE06's valence-band top lies 0.43 eV below r²SCAN+rVV10's, and its conduction-band bottom 0.12 eV above r²SCAN+rVV10's, whose gap is 2.35 eV with the supercell's settings. Unless it is said below, a deep level stays put while those edges move, so its depth changes by that edge's shift.", "The level (+2/0) takes more than one electron at once (negative U), and there the charge +1 lies 0.32 eV higher with its electron self-trapped (and its self-interaction taken out).", "At a charge of +2, its nearest Al (at first 2.39 Å away) moves about 0.7 Å outwards, its 2 nearest Mg (at first 2.56 Å away) move about 0.8 Å outwards, and its nearest Ag (at first 2.66 Å away) moves about 0.6 Å outwards. At a charge of 0, one Ag atom nearby moves 1.5 Å towards the site, and then has 1 Al at 2.63 Å, 2 Mg at 2.99 Å and 2 Se at 3.01 Å. At a charge of −1, with one unpaired electron and 46% of the atoms' spin on one Al and one Ag, one Ag atom nearby moves 1.6 Å towards the site, and then has 1 Al at 2.57 Å, 2 Mg at 2.81 Å and 2 Se at 3.09 Å.", "At a charge of −2 it or the atoms near it can rearrange, but the best such structure that was found misses being stable by 0.66 eV where it comes nearest: one Ag atom nearby moves 1.0 Å towards the site, and then has 2 Mg at 2.67 to 2.79 Å and 3 Se at 2.91 to 3.17 Å.", "These energies put the crystal 10 meV per atom above its competing phases of other formulas, which is within the functional's error, so it is taken as level with them, which narrows the chemical potentials' range or fixes them.", "The following capture's numbers are only for information, and aren't settled, since one of its two states is never stable. At a charge of +1 the defect can capture a hole from the valence-band top, which frees 1.28 eV. The atoms then move, by 5.9 amu^½ Å in mass-weighted distance, and give 1.11 eV to phonons, so the emission peaks at 0.17 eV. Of that relaxation, 0.24 eV is the correction for the cell's size, mostly for the ions' polarisation beyond it. The motion and its forces are only those within the cell. By the forces that set off that motion, the phonons' mean energy is 24 meV, and so the Huang–Rhys factor is 47. That makes the band 0.38 eV wide at half its height in the cold, and 0.58 eV at 300 K. The two states' parabolas cross 0.01 eV up, which is the classical barrier to capture without light. Any error in HSE06's gap passes into these energies. This capture is at the level (+2/+1), 1.28 eV above the valence-band top and 1.62 eV below the conduction-band bottom. That isn't among the levels above, since the state at a charge of +1 misses being stable by 0.32 eV where it comes nearest. In that state the electron traps itself. 29% of its orbital is on one Al, with 40% in all on three Se and 6% on one Ag nearby. The Al's 3 bonds to Se, of 2.31 Å, lengthen by 0.09 Å. The Al moves 0.78 Å relative to those neighbours.", "With the Fermi level at the valence-band top, the formation energy is 2.17 eV at a charge of +1. By these runs that charge is never stable.", "The level (0/−1) lies inside r²SCAN's own conduction band, and would leave the gap if it moved with that edge to HSE06's. Only the nearest neighbours are listed, so longer bonds may be left out. HSE06 often makes so wide a gap too narrow, by a few tenths of an eV or, in the widest, by over 2 eV, so levels may lie further from one edge or both than is given, and one just inside the true gap may be missed. The edges' error also passes into the formation energies of charged states, and of those with a shallow or localised carrier."]}, "run_times": {"this_property": ["Our DFT code, r²SCAN single point, 2 runs (8 atoms): 6 s (75 k-points) and 15 s (200 k-points) on 4 vCPUs (Intel Xeon).", "Our DFT code, r²SCAN single point with band energies, 3 runs (8 atoms): from 6 s (75 k-points, bands at 10 k-points) to 13 s (75 k-points, bands at 50 k-points) on 4 vCPUs (Intel Xeon), summing to 28 s.", "Our DFT code, HSE06 single point with band energies (8 atoms, 75 k-points, bands at 1 k-point): 47 s on 16 vCPUs (AMD EPYC).", "Our DFT code, r²SCAN DFPT Γ-point phonons, permittivity and Born charges with their ground state (8 atoms, 75 k-points, further k-points of its own for the field's response): 67 s on 4 vCPUs (Intel Xeon 6975P-C).", "pydefect, finite-size charge corrections, 22 runs: 2 to 3 s each on 4 vCPUs, summing to 50 s.", "Its runs, timed or not, include those on the perfect crystal, and any on an element, but not those behind its hull of competing phases."]}}